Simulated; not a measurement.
{"formula": "BaCaMnF7", "space_group": "P2_1/c", "property": "magnetic ground state among collinear orders", "method": {"name": "r²SCAN+U (U = 1.7 eV on Mn)", "program": "dft", "known_error": "On oxides and halides with a U in our tests, it told rightly whether a magnet has a net moment or is an antiferromagnet in 158 of 184, missed measured ordered moments by 0.3 μB on average, and gave an order to 10 of 11 that really have none. Its competing phases and elements may have used any of our builds. Put on one zero, their energies agreed within 0.13 meV per atom in nine of ten, but about one magnetic run in fifty ended in another state."}, "notes": ["The moments are spins alone, and a site's is that within a sphere whose radius is about 0.4 of its atom's shortest bond.", "A label such as F1 counts that element's sites, in the structure's order.", "In our tests on five chlorides and bromides, the gap in r²SCAN with a U was up to 1.5 eV too narrow. We have tested no fluoride, whose gap may be several eV too narrow."], "caution": "Some of these results are doubtful; see the notes after them.", "values": {"magnetic_order": "antiferromagnetic", "kind_of_order_is_decided_in_this_method": false, "net_moment_μB_per_formula_unit": 0.0, "site_moments_μB": {"Mn": [3.26, -3.26], "F1": [0.06, -0.06], "F5": [0.05, -0.05]}, "list_of_orders": [{"order": "the ground state's order (spins opposed in all of the Mn–Mn pairs at 5.11 Å, none at 5.66 Å and all at 5.71 Å)", "energy_meV_per_magnetic_atom": -0.1}, {"order": "spins opposed in all of the Mn–Mn pairs at 5.11 Å, all at 5.66 Å and all at 5.71 Å", "energy_meV_per_magnetic_atom": -0.1}, {"order": "spins opposed in all of the Mn–Mn pairs at 5.11 Å, none at 5.66 Å and none at 5.71 Å", "energy_meV_per_magnetic_atom": -0.1}, {"order": "spins opposed in half of the Mn–Mn pairs at 5.11 Å, all at 5.66 Å and all at 5.71 Å", "energy_meV_per_magnetic_atom": 0.0}, {"order": "parallel spins", "energy_meV_per_magnetic_atom": 0}]}, "structure": {"cell": {"a": 5.66, "b": 10.849, "c": 9.324, "beta": 94.13}, "sites": [["Ba", "4e", 0.2207, 0.1582, 0.4744], ["Ca", "4e", 0.226, 0.5726, 0.3685], ["Mn", "4e", 0.2997, 0.654, 0.7082], ["F", "4e", 0.0106, 0.7505, 0.7831], ["F", "4e", 0.1154, 0.5173, 0.1465], ["F", "4e", 0.1419, -0.0198, 0.1149], ["F", "4e", 0.2215, 0.7395, 0.54], ["F", "4e", 0.4106, 0.1066, 0.9129], ["F", "4e", 0.3936, 0.5586, 0.8633], ["F", "4e", 0.4906, 0.713, 0.283]], "relaxed_in": "r²SCAN+U (U = 1.7 eV on Mn)", "starting_structure": "a calculated one from the Materials Project"}, "ground_state": {"method": "r²SCAN+U", "program": "dft", "energy_above_hull_meV_per_atom": 35}, "notes_on_the_results": {"notes": ["By their coarse meshes of k-points, the list's energies can be several meV off.", "The lowest orders that were compared lie within 1 meV per magnetic atom of each other, so in this method the crystal would order only below about 10 K, if at all, unless other pairs of spins couple more strongly.", "The crystal's relaxation moved far from the starting structure.", "The magnetic order is undecided, since the lowest states are too close to rank with confidence. One of them has a net moment of 2.0 μB per formula unit, and the values are for another. Spins are opposed in all of the Mn–Mn pairs at 5.11 Å and in none at 5.66 Å. The spins form alternating (010) layers, 2.1 to 3.3 Å apart.", "This is the lowest state found from 13 collinear starts. The list's distances and energies, per Mn, are from rougher runs with fewer k-points, on the structure relaxed from parallel spins. With the full k-points, and relaxed only where that promised a gain, this state lies 0.1 meV per Mn below parallel spins. Relaxing this order promised next to no gain, so its structure is the one to which the parallel start relaxed. The gap depends on the order: in r²SCAN+U and on the same k-points, another state, with a net moment of 2.0 μB per formula unit, has a gap that is 0.07 eV narrower. In the rougher runs, an opposed order at −0.1 meV per Mn has a gap in r²SCAN+U that is 0.14 eV wider than parallel spins'. The list leaves out further states, from 0.0 up.", "The electrons with a U may settle in several states, and this is the lowest that a search found in this cell."]}}